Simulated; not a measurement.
{"formula": "C13H13ClN2O", "space_group": "P-1", "property": "electric field gradients and quadrupole couplings", "method": {"name": "r²SCAN+rVV10", "program": "dft", "known_error": "In our tests on 74 crystals, 83 quadrupole couplings of various elements lay typically 10% from the measured ones, and within 25% four times in five, though small ones can be far off."}, "notes": ["The gradients are for atoms at rest. Vzz is the tensor's principal value of largest size. A coupling is the size of eQVzz/h, for the isotope's tabulated quadrupole moment Q (Stone, IAEA, INDC(NDS)-0833, 2021). A site's number counts its element's sites in the structure's order.", "Our tests had no ²H, and no ¹⁴N in a molecule. Where water or a CH₃, NH₃ or NH₄ group turns, a measured coupling is an average, and can be far smaller.", "The remaining notes are on the crystal's structure and ground state.", "In a crystal of molecules, the gap in r²SCAN+rVV10 was typically 35 to 45% narrower than by G₀W₀ in our tests."], "structure": {"cell": {"a": 7.659, "b": 8.763, "c": 9.653, "alpha": 111.29, "beta": 95.23, "gamma": 106.18}, "sites": [["C", "2i", 0.0096, 0.0656, 0.2953], ["C", "2i", 0.01, 0.316, 0.5781], ["C", "2i", 0.0131, 0.4383, 0.7222], ["C", "2i", 0.0199, 0.9387, 0.158], ["C", "2i", 0.1254, 0.4893, 0.2599], ["C", "2i", 0.1335, 0.731, 0.5483], ["C", "2i", 0.1353, 0.8589, 0.6929], ["C", "2i", 0.1503, 0.1221, 0.4263], ["C", "2i", 0.1633, 0.8726, 0.1517], ["C", "2i", 0.2687, 0.5343, 0.3843], ["C", "2i", 0.2721, 0.6522, 0.5256], ["C", "2i", 0.2963, 0.053, 0.418], ["C", "2i", 0.3025, 0.9305, 0.2824], ["H", "2i", 0.0868, 0.1081, 0.9439], ["H", "2i", 0.1257, 0.4727, 0.8165], ["H", "2i", 0.1263, 0.3963, 0.1493], ["H", "2i", 0.1711, 0.7762, 0.0458], ["H", "2i", 0.2452, 0.2741, 0.6566], ["H", "2i", 0.2839, 0.0085, 0.9129], ["H", "2i", 0.3645, 0.8464, 0.8121], ["H", "2i", 0.3753, 0.4742, 0.3668], ["H", "2i", 0.3827, 0.6841, 0.6205], ["H", "2i", 0.4024, 0.0998, 0.52], ["H", "2i", 0.4131, 0.8749, 0.2749], ["H", "2i", 0.425, 0.3065, 0.8962], ["H", "2i", 0.482, 0.4536, 0.8379], ["O", "2i", 0.426, 0.3275, 0.8034], ["N", "2i", 0.1454, 0.2424, 0.5614], ["N", "2i", 0.2679, 0.9063, 0.8132], ["Cl", "2i", 0.4432, 0.2706, 0.1054]], "relaxed_in": "r²SCAN+rVV10", "starting_structure": "a measured one from the Crystallography Open Database"}, "values": {"sites": {"C1": {"Vzz_1e21_V_per_m2": 1.34, "asymmetry": 0.61}, "C2": {"Vzz_1e21_V_per_m2": -2.81, "asymmetry": 0.64}, "C3": {"Vzz_1e21_V_per_m2": 2.18, "asymmetry": 0.5}, "C4": {"Vzz_1e21_V_per_m2": 3.03, "asymmetry": 0.31}, "C5": {"Vzz_1e21_V_per_m2": 3.49, "asymmetry": 0.07}, "C6": {"Vzz_1e21_V_per_m2": 1.33, "asymmetry": 0.68}, "C7": {"Vzz_1e21_V_per_m2": 3.67, "asymmetry": 0.59}, "C8": {"Vzz_1e21_V_per_m2": -2.82, "asymmetry": 0.67}, "C9": {"Vzz_1e21_V_per_m2": 2.78, "asymmetry": 0.13}, "C10": {"Vzz_1e21_V_per_m2": 2.88, "asymmetry": 0.13}, "C11": {"Vzz_1e21_V_per_m2": 3.07, "asymmetry": 0.3}, "C12": {"Vzz_1e21_V_per_m2": 2.25, "asymmetry": 0.49}, "C13": {"Vzz_1e21_V_per_m2": 3.68, "asymmetry": 0.07}, "H1": {"Vzz_1e21_V_per_m2": 2.76, "asymmetry": 0.1, "isotope": "2H", "quadrupole_coupling_size_MHz": 0.191, "highest_NQR_line_MHz": 0.148}, "H2": {"Vzz_1e21_V_per_m2": 2.84, "asymmetry": 0.09, "isotope": "2H", "quadrupole_coupling_size_MHz": 0.196, "highest_NQR_line_MHz": 0.152}, "H3": {"Vzz_1e21_V_per_m2": 2.86, "asymmetry": 0.04, "isotope": "2H", "quadrupole_coupling_size_MHz": 0.198, "highest_NQR_line_MHz": 0.15}, "H4": {"Vzz_1e21_V_per_m2": 2.88, "asymmetry": 0.06, "isotope": "2H", "quadrupole_coupling_size_MHz": 0.199, "highest_NQR_line_MHz": 0.153}, "H5": {"Vzz_1e21_V_per_m2": 2.43, "asymmetry": 0.22, "isotope": "2H", "quadrupole_coupling_size_MHz": 0.168, "highest_NQR_line_MHz": 0.135}, "H6": {"Vzz_1e21_V_per_m2": 3.25, "asymmetry": 0.17, "isotope": "2H", "quadrupole_coupling_size_MHz": 0.225, "highest_NQR_line_MHz": 0.179}, "H7": {"Vzz_1e21_V_per_m2": 3.22, "asymmetry": 0.18, "isotope": "2H", "quadrupole_coupling_size_MHz": 0.223, "highest_NQR_line_MHz": 0.177}, "H8": {"Vzz_1e21_V_per_m2": 2.86, "asymmetry": 0.05, "isotope": "2H", "quadrupole_coupling_size_MHz": 0.198, "highest_NQR_line_MHz": 0.151}, "H9": {"Vzz_1e21_V_per_m2": 2.77, "asymmetry": 0.1, "isotope": "2H", "quadrupole_coupling_size_MHz": 0.191, "highest_NQR_line_MHz": 0.148}, "H10": {"Vzz_1e21_V_per_m2": 2.86, "asymmetry": 0.08, "isotope": "2H", "quadrupole_coupling_size_MHz": 0.198, "highest_NQR_line_MHz": 0.152}, "H11": {"Vzz_1e21_V_per_m2": 2.77, "asymmetry": 0.06, "isotope": "2H", "quadrupole_coupling_size_MHz": 0.191, "highest_NQR_line_MHz": 0.146}, "H12": {"Vzz_1e21_V_per_m2": 3.6, "asymmetry": 0.13, "isotope": "2H", "quadrupole_coupling_size_MHz": 0.249, "highest_NQR_line_MHz": 0.195}, "H13": {"Vzz_1e21_V_per_m2": 3.63, "asymmetry": 0.13, "isotope": "2H", "quadrupole_coupling_size_MHz": 0.251, "highest_NQR_line_MHz": 0.196}, "O": {"Vzz_1e21_V_per_m2": -13.9, "asymmetry": 0.79, "isotope": "17O", "quadrupole_coupling_size_MHz": 8.57, "highest_NQR_line_MHz": 2.35}, "N1": {"Vzz_1e21_V_per_m2": -5.11, "asymmetry": 0.62, "isotope": "14N", "quadrupole_coupling_size_MHz": 2.53, "highest_NQR_line_MHz": 2.29}, "N2": {"Vzz_1e21_V_per_m2": -5.72, "asymmetry": 0.42, "isotope": "14N", "quadrupole_coupling_size_MHz": 2.83, "highest_NQR_line_MHz": 2.42}, "Cl": {"Vzz_1e21_V_per_m2": -2.86, "asymmetry": 0.52, "Vzz_axis": "at 69° to the line to its nearest atom, an H", "isotope": "35Cl", "quadrupole_coupling_size_MHz": 5.64, "highest_NQR_line_MHz": 2.95}}}, "ground_state": {"method": "r²SCAN+rVV10", "program": "dft", "energy_above_hull_meV_per_atom": 134, "magnetic_order": "none"}, "notes_on_the_results": {"notes": ["By Löwdin's projections, Cl's p orbital along the axis of Vzz holds 1.94 electrons, and the two across it 1.87 each on average. These counts move charge from anions to cations, so they compare only between sites with like neighbours, and to about 0.03 electron. In our tests an imbalance of under 0.2 electron followed the gradient poorly."]}, "run_times": {"this_property": ["r²SCAN+rVV10 single point with electric field gradients (60 atoms, 80 k-points): 34 s on 16 vCPUs (Intel Xeon).", "r²SCAN+rVV10 single point (60 atoms, 80 k-points): 59 s on 16 vCPUs (Intel Xeon).", "Together these used 25 vCPU-minutes."]}}